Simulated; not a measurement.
{"formula": "RbH2PO4", "space_group": "I-42d", "property": "the elastic constants, and the bulk, shear and Young's moduli", "method": {"name": "small strains, starting from the crystal as relaxed in revPBE+D3", "program": "our DFT code", "run_in": "revPBE+D3", "as_run": ["Our DFT code strained the relaxed crystal, in revPBE+D3."], "in_general": "The cell is strained slightly along each independent direction, its atoms are relaxed, and the elastic constants are read from the stresses, in the ground state's own method and magnetic order. The moduli are Hill's means for a dense polycrystal at 0 K. They say how a perfect crystal gives at first, and nothing of when it yields or breaks. Our DFT code, VASP or ABINIT gives the forces and stresses, and our own scripts fit the constants to them. Outside our DFT code they also relax the atoms, and they correct VASP's stress for its cutoff.", "caveats": ["In the real crystal, the H of each of the shortest hydrogen bonds lies in one of two places at random. Here it lies midway between them."]}, "notes": ["Our DFT code strained the relaxed crystal, in revPBE+D3."], "caution": "Some of these results are doubtful; see the notes after them.", "values": {"bulk_modulus_in_GPa": null, "shear_modulus_in_GPa": null, "Young's_modulus_in_GPa": null}, "structure": {"cell": {"a": 7.58, "c": 7.362}, "sites": [["Rb", "4a", 0, 0, 0], ["H", "8d", 0.3631, 0.25, 0.125], ["P", "4b", 0, 0, 0.5], ["O", "16e", 0.0911, 0.6427, 0.8707]], "relaxed_in": "revPBE+D3", "starting_structure": "a calculated one from the Materials Project"}, "notes_on_the_results": {"notes": ["Stiffness: a strain of about 1% moves atoms by up to 0.24 Å, and that cell ends about 9 meV per atom below the relaxed crystal. So the crystal is unstable, or only a small barrier keeps it from a lower structure, and there are no reliable elastic constants. Atoms of the site H move furthest, one of them roughly along b, under the strain ε₃ = +1%, ε₆ = −1.5% (x along a and y in the plane of a and b).", "A linear fit to the stresses all the same gives, in GPa, C₁₁ = 78.2, C₁₂ = −8.4, C₁₃ = 16.1, C₃₃ = 50.5, C₄₄ = 10.0, C₆₆ = 6.9 (atoms relaxed under strains of about 1%, x along a and y in the plane of a and b). Hill's mean of those gives a bulk modulus of 28.3 GPa and a shear modulus of 14.7 GPa. These numbers may be far off, and don't count as results.", "That fit includes the lower structure's stress, so its numbers aren't this crystal's."]}, "run_times": {"this_calculation": ["Our DFT code, revPBE+D3 relaxation in a fixed cell for the elastic constants, 4 runs (16 atoms, 5×5×5 k-mesh): from 39 s (18 steps) to 2.1 min (21 steps) on 16 vCPUs, summing to 4.5 min."]}}